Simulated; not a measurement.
{"formula": "LiGaO2", "space_group": "R-3m", "property": "Bader charges", "method": {"name": "r²SCAN, with Bader's analysis of the density", "program": "our DFT code", "known_error": "In our tests on over 100 crystals, our DFT code's and VASP's mean charges of an element differed by 0.01 e in the median, and by about 0.3 e at most, in perchlorates, where our DFT code's match a calculation with all the electrons."}, "notes": ["A Bader charge is not an oxidation state: in a salt it's usually smaller, and in an alloy it also counts how the atoms share the space.", "Our own script averages the atoms' charges, and gives any maximum of the density on a bond between two like atoms of a non-metal or metalloid to those atoms.", "The remaining notes are on the crystal's structure and ground state.", "The measured crystal that matches it was made under high pressure, and may be only metastable at normal pressure.", "A real form can lie above another if it is made at high pressure or temperature. DFT can also misrank two forms, as r²SCAN puts rutile above anatase, and hcp Co above bcc.", "The gap in r²SCAN is typically 20 to 30% too narrow, by our tests."], "values": {"mean_charges_e": {"Li": 0.9, "Ga": 1.96, "O": -1.43}, "mean_basin_volumes_Å3": {"Li": 3.0, "Ga": 6.8, "O": 12.7}}, "structure": {"cell": {"a": 2.908, "c": 14.408}, "sites": [["Li", "3a", 0, 0, 0], ["Ga", "3b", 0, 0, 0.5], ["O", "6c", 0, 0, 0.2415]], "relaxed_in": "r²SCAN", "starting_structure": "a measured one from the Crystallography Open Database"}, "ground_state": {"method": "r²SCAN", "program": "our DFT code", "energy_above_hull_meV_per_atom": 38, "magnetic_order": "none"}, "notes_on_the_results": {"notes": ["The remaining notes are on the crystal's structure and ground state.", "The crystal lies 38 meV per atom above another structure of this formula, a measured one (COD 1526802) in space group Pna2_1."]}, "run_times": {"this_property": ["Our DFT code, r²SCAN single point with Bader charges (4 atoms, 1,323 k-points): 5 s on 4 vCPUs (AMD EPYC)."]}}